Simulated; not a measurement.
{"formula": "Nb12IrSn3", "space_group": "Pmmm", "property": "orbital make-up of the electronic states", "method": {"name": "r²SCAN, with Löwdin's projections of the states", "program": "our DFT code", "known_error": "In our tests on 61 crystals, our DFT code and VASP agreed within 0.05 eV on a centre and 1 point on a share nine times in ten, but another choice of orbitals often changes a share by 10 to 60% of itself, and typically moves a centre by 0.1 eV, or by 0.3 for an early metal's d and 0.7 for a metal's p."}, "notes": ["Our DFT code projects the states on free atoms' orbitals, made orthogonal by Löwdin's method, and our own script averages over energy, so counts and shares are approximate.", "A shell's centre is the mean energy of the middle 80% of its filled states, over all its element's atoms, and its marks are the means around their 10% and 90% points. Its count includes its share of the bonds, so a formally empty shell has one too.", "Energies are from the Fermi level, and states are counted down to −12 eV, or −17 for Nb 4d, Sn 5s and Sn 5p. A shell may have gaps between its marks, so its centre is a mean and needn't be a level. Weight in a distant band can pull a mark far out, and the centre too.", "Densities of states are of both spins, and are converged to about 5%, except beside narrow peaks and in dips. Those at the Fermi level are averaged over about 0.1 eV, so beside a steep edge they take in its tail.", "The rest of the states lies in shells that aren't named, such as most elements' outer s, or in no orbital, as between the atoms. Most metals' empty p shells aren't projected on, so their neighbours' counts and shares take in part of that weight.", "These states are calculated without spin–orbit coupling, which would split Ir 5d and Sn 5p."], "structure": {"cell": {"a": 5.243, "b": 5.252, "c": 10.58}, "sites": [["Nb", "2m", 0, 0.2566, 0], ["Nb", "2n", 0, 0.2427, 0.5], ["Nb", "2s", 0.5, 0, 0.1161], ["Nb", "2s", 0.5, 0, 0.3698], ["Nb", "4x", 0.2545, 0.5, 0.2425], ["Ir", "1f", 0.5, 0.5, 0], ["Sn", "1h", 0.5, 0.5, 0.5], ["Sn", "2q", 0, 0, 0.2505]], "relaxed_in": "r²SCAN", "starting_structure": "a calculated one from the Alexandria database"}, "values": {"filled_shells": {"Nb 4d": {"electrons_per_atom": 4.3, "centre_eV": -2.02, "lower_mark_eV": -4.3, "upper_mark_eV": -0.4}, "Ir 5d": {"electrons_per_atom": 7.7, "centre_eV": -3.49, "lower_mark_eV": -4.4, "upper_mark_eV": -1.6}, "Sn 5s": {"electrons_per_atom": 1.2, "centre_eV": -8.51, "lower_mark_eV": -9.1, "upper_mark_eV": -5.6}, "Sn 5p": {"electrons_per_atom": 2.8, "centre_eV": -3.37, "lower_mark_eV": -4.8, "upper_mark_eV": -1.3}}, "states_at_the_fermi_level_per_eV_per_atom": 0.84, "mean_states_per_eV_per_atom_in_ranges_from_the_fermi_level": {"−1.5 to 0 eV": 0.93, "−0.3 to 0 eV": 0.9, "0 to 0.3 eV": 0.8, "0 to 1.5 eV": 0.63}, "shares_at_the_fermi_level_percent": {"Nb 4d": 84, "Sn 5p": 4, "Ir 5d": 3, "the rest": 9}, "states_at_the_fermi_level_per_eV_per_atom_of_its_element": {"Nb 4d": 0.93, "Ir 5d": 0.41, "Sn 5s": 0.019, "Sn 5p": 0.17}}, "ground_state": {"method": "r²SCAN", "program": "our DFT code", "energy_above_hull_meV_per_atom": 10, "magnetic_order": "none"}, "notes_on_the_results": {"notes": ["Within 1.5 eV of the Fermi level the density of states, per eV and atom and averaged over about 0.1 eV, is highest (1.22) at −0.60 eV. It stays above half of that from −0.83 to +0.62 eV. Within 1.5 eV of the Fermi level it is lowest (0.48) at +1.25 eV."]}, "run_times": {"this_property": ["Our DFT code, r²SCAN single point with density of states (16 atoms, 196 k-points, 1,183-point k-mesh for the density of states): 50 s on 16 vCPUs (AMD EPYC)."]}}